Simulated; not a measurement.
{"material": "C2/m Pt₃Si(10-1) on P4₂/mnm RuO₂(100)", "family": "joints between two conductors", "design": {"substrate": "RuO2", "film": "Pt3Si", "fit": 1}, "method": "One abrupt interface between two stoichiometric slabs in vacuum, at 0 K, with the film strained to the substrate. Indices are on the axes of each space group's standard setting. Each crystal was relaxed beforehand in r²SCAN+rVV10 in VASP. The learned potential PET-MAD ranked its faces and endings, and with D3 chose the arrangement, and but for magnetic metals and some other magnets set the film's thinning and inner displacements and each slab's far face, which DFT holds as they are. r²SCAN+rVV10 in our DFT code (PAW, 480 eV, dipole correction) relaxed up to 6 Å on each side of the interface, and the same atoms of each slab alone, for up to three pairs of endings. The values are those of the pair with the highest work of separation less the cost of its two cuts, which is the potential's less what the bare slabs gain in DFT.", "check_against_measurements": {"summary": "The works were compared with published values for 30 pairs. The 6 pairs of solid elements, whose values rest on estimated surface energies, were 0.27 J/m² off (root mean square), but the 24 of a metal on a carbide, nitride or boride, mostly measured as liquid drops and then raised by 28% (the median by which the solid metals' calculated surface energies exceed their liquids' measured surface tensions), were 1.3 J/m² too high on average, and their differences hardly beat predicting none (1.15 against 1.26 J/m²). The work functions of 41 faces, nearly all of elements, were 0.31 eV off, and 0.11 eV too low on average. Works between other compounds, and the distance, are unchecked. About a fifth of the library was added after this comparison: most of its magnets, ordered alloys and semimetals, every crystal of over 24 atoms, and those with Pr, Nd or a noble gas.", "properties": {"work of separation": {"bar": "missed, with an error in a change of 1.18 J/m², against a bar of 0.45 and 1.44 for predicting no change", "least_change_taken_as_resolved": "1.45 J/m²"}, "contact potential": {"bar": "missed, with an error in a change of 0.41 eV, against a bar of 0.30 and 0.82 for predicting no change", "least_change_taken_as_resolved": "0.45 eV"}}}, "warnings": ["Nothing tests whether the two crystals would react, or whether this interface could be grown. Other faces, endings or oxygen contents can give very different values."], "substrate": {"formula": "RuO2", "space_group": "P4_2/mnm", "lattice_lengths_A": [4.469, 4.469, 3.11], "face": "(100)", "cells_in_the_ending": 1, "outer_planes_before_relaxing": "O, Ru at 0.9 Å, O at 1.7 Å, O at 2.2 Å", "bare_work_function_eV": 5.8}, "film": {"formula": "Pt3Si", "space_group": "C2/m", "lattice_lengths_A": [7.682, 7.844, 5.382], "face": "(10-1)", "cells_in_the_ending": 1, "outer_planes_before_relaxing": "Si, Pt at 0.3 Å, Pt₄ at 1.1 Å, Pt at 1.9 Å", "note": "The lattice lengths are the unstrained crystal's, and the bare levels the strained film's.", "bare_work_function_eV": 5.12}, "fit": "1 cell of Pt₃Si(10-1) on 3 of RuO₂(100), with [101] along [01-1], in 41.7 Å² and 94 atoms; the film is strained by −1.9% and −3.5% in the plane and +3.1% along its normal", "values": {"work_of_separation_J_per_m2": 2.09, "shortest_distance_across_A": 1.65, "contact_potential_eV": -0.68}, "standard_errors": {}, "definitions": {"work_of_separation_J_per_m2": "The energy to part the interface into two relaxed slabs, with the film still strained.", "shortest_distance_across_A": "The shortest distance between an atom of the substrate and one of the film.", "contact_potential_eV": "The film's work function less the substrate's, on the bare faces that join."}, "search": ["the learned potential PET-MAD, with D3's dispersion, relaxed 32 placings, and has a work of separation of 2.10 J/m² for this one", "RuO₂ ends, before relaxing and in one cell of its face, in O, Ru at 0.9 Å, O at 1.7 Å, O at 2.2 Å", "Pt₃Si ends, before relaxing and in one cell of its face, in Si, Pt at 0.3 Å, Pt₄ at 1.1 Å, Pt at 1.9 Å"], "other_endings": [], "bonding": "shortest distance across 1.65 Å (Si–O, the film's atom first); contacts within 1.17 times their covalent radii and 0.7 Å of both atoms' shortest: Si–O 4.8 per nm² at 1.65–1.72 Å, Pt–O 7.2 per nm² at 2.03–2.33 Å, Pt–Ru 12.0 per nm² at 2.67–2.95 Å", "structure": {"cell_A": [[3.11, 4.469, 0.0], [-6.22, 4.469, 0.0], [0.0, 0.0, 40.32]], "symbols": "O Ru O O Ru O O Ru O O Ru O O Ru O O Ru O O Ru O O Ru O O Ru O O Ru O O Ru O O Ru O O Ru O O Ru O O Ru O O Ru O O Ru O O Ru O Si Pt Pt Pt Pt Pt Pt Si Si Pt Pt Pt Pt Pt Pt Si Si Pt Pt Pt Pt Pt Pt Si Si Pt Pt Pt Pt Pt Pt Si Si Pt Pt Pt Pt Pt Pt Si", "substrate_atoms": 54, "positions_from_the_learned_potential_A": [[-3.11, 6.06, 6.67], [-1.56, 6.63, 7.6], [-3.11, 7.6, 8.44], [-1.55, 5.34, 8.97], [-3.11, 4.47, 9.84], [-4.66, 3.6, 10.71], [-3.11, 5.84, 11.22], [-1.56, 6.7, 12.08], [-3.11, 7.57, 12.95], [-1.56, 5.34, 13.44], [-3.11, 4.48, 14.31], [-4.67, 3.6, 15.15], [-3.09, 5.8, 15.73], [-1.55, 6.78, 16.54], [-3.14, 7.6, 17.34], [-1.5, 5.53, 18.3], [-3.21, 4.38, 18.91], [-1.72, 7.82, 19.54], [-0.0, 1.59, 6.67], [-4.67, 6.63, 7.6], [0.0, 3.13, 8.44], [-4.67, 5.34, 8.97], [0.0, 0.01, 9.84], [1.56, 3.6, 10.71], [0.0, 1.37, 11.22], [1.56, 2.23, 12.08], [-0.0, 3.1, 12.95], [-4.67, 5.34, 13.44], [3.1, 4.46, 14.31], [1.55, 3.57, 15.17], [-0.01, 1.35, 15.7], [-4.67, 6.66, 16.58], [0.03, 3.17, 17.35], [-4.75, 5.32, 18.08], [2.92, 4.41, 18.81], [1.6, 3.18, 19.57], [-0.0, 6.06, 6.67], [-1.56, 2.16, 7.6], [-3.11, 3.13, 8.44], [1.56, 5.34, 8.97], [0.0, 4.47, 9.84], [-1.55, 3.6, 10.71], [0.0, 5.84, 11.22], [-1.56, 2.23, 12.08], [-3.11, 3.1, 12.95], [1.56, 5.34, 13.44], [0.01, 4.47, 14.32], [-1.55, 3.62, 15.15], [-0.01, 5.85, 15.7], [-1.56, 2.3, 16.54], [-3.1, 3.2, 17.36], [1.54, 5.45, 17.91], [0.22, 4.38, 18.88], [-1.37, 3.41, 19.54], [-3.85, 3.72, 33.65], [0.83, 3.75, 33.18], [-4.17, 5.8, 32.57], [-1.82, 4.11, 32.53], [-0.07, 6.2, 32.63], [-2.82, 8.17, 32.6], [-0.59, 1.71, 31.73], [-2.14, 6.19, 31.41], [0.72, 3.58, 30.97], [-3.89, 3.66, 30.62], [0.49, 5.69, 29.84], [2.76, 4.06, 29.8], [-4.77, 6.11, 29.75], [-1.33, 3.62, 29.71], [-2.14, 6.16, 29.04], [-0.64, 1.64, 28.55], [-3.89, 3.63, 28.28], [0.77, 3.64, 27.85], [-4.18, 5.67, 27.05], [-1.88, 4.07, 27.01], [-0.09, 6.14, 27.06], [-2.86, 8.07, 27.01], [-0.61, 1.63, 26.22], [-2.22, 6.04, 25.64], [0.61, 3.67, 25.51], [-3.96, 3.51, 25.14], [0.52, 5.77, 24.18], [2.67, 4.0, 24.41], [-4.69, 6.0, 24.3], [-1.41, 3.79, 24.27], [-2.1, 6.32, 23.23], [-0.59, 1.52, 22.97], [-4.03, 4.11, 22.82], [0.64, 3.45, 22.49], [-3.96, 6.01, 21.09], [-2.13, 3.99, 21.59], [-0.1, 5.86, 21.39], [-2.96, 8.55, 21.7], [-0.73, 1.78, 20.64], [-1.78, 6.2, 19.87]], "relaxed_positions_A": [[-3.11, 6.06, 6.67], [-1.56, 6.63, 7.6], [-3.11, 7.6, 8.44], [-1.55, 5.34, 8.97], [-3.11, 4.47, 9.84], [-4.66, 3.6, 10.71], [-3.11, 5.84, 11.22], [-1.56, 6.7, 12.08], [-3.11, 7.57, 12.95], [-1.56, 5.34, 13.44], [-3.11, 4.47, 14.31], [-4.67, 3.59, 15.15], [-3.1, 5.79, 15.72], [-1.55, 6.76, 16.52], [-3.14, 7.58, 17.34], [-1.48, 5.52, 18.27], [-3.2, 4.38, 18.88], [-1.74, 7.81, 19.55], [-0.0, 1.59, 6.67], [-4.67, 6.63, 7.6], [0.0, 3.13, 8.44], [-4.67, 5.34, 8.97], [0.0, 0.01, 9.84], [1.56, 3.6, 10.71], [0.0, 1.37, 11.22], [1.56, 2.23, 12.08], [0.0, 3.1, 12.95], [-4.67, 5.34, 13.44], [3.1, 4.46, 14.31], [1.56, 3.56, 15.18], [-0.02, 1.35, 15.69], [-4.68, 6.65, 16.57], [0.03, 3.14, 17.36], [-4.74, 5.31, 18.05], [2.89, 4.4, 18.79], [1.63, 3.07, 19.49], [-0.0, 6.06, 6.67], [-1.56, 2.16, 7.6], [-3.11, 3.13, 8.44], [1.56, 5.34, 8.97], [0.0, 4.47, 9.84], [-1.55, 3.6, 10.71], [0.0, 5.84, 11.22], [-1.56, 2.23, 12.08], [-3.11, 3.1, 12.95], [1.56, 5.34, 13.44], [0.01, 4.46, 14.31], [-1.55, 3.6, 15.16], [-0.01, 5.84, 15.69], [-1.56, 2.3, 16.53], [-3.11, 3.2, 17.35], [1.53, 5.43, 17.88], [0.25, 4.35, 18.89], [-1.4, 3.4, 19.5], [-3.82, 3.77, 33.66], [0.86, 3.8, 33.19], [-4.14, 5.85, 32.58], [-1.78, 4.16, 32.55], [-0.04, 6.25, 32.64], [-2.78, 8.22, 32.61], [-0.55, 1.76, 31.75], [-2.1, 6.24, 31.42], [0.75, 3.63, 30.99], [-3.86, 3.71, 30.63], [0.52, 5.74, 29.86], [2.8, 4.11, 29.81], [-4.74, 6.16, 29.76], [-1.3, 3.67, 29.73], [-2.11, 6.21, 29.05], [-0.6, 1.68, 28.56], [-3.86, 3.68, 28.29], [0.81, 3.68, 27.86], [-4.15, 5.71, 27.07], [-1.84, 4.12, 27.02], [-0.06, 6.19, 27.07], [-2.83, 8.11, 27.02], [-0.58, 1.68, 26.23], [-2.21, 6.06, 25.61], [0.62, 3.73, 25.51], [-3.95, 3.54, 25.14], [0.56, 5.83, 24.19], [2.7, 4.04, 24.41], [-4.67, 6.04, 24.33], [-1.41, 3.87, 24.29], [-2.1, 6.37, 23.18], [-0.59, 1.52, 22.93], [-4.09, 4.19, 22.82], [0.64, 3.43, 22.5], [-3.93, 6.09, 20.96], [-2.2, 4.03, 21.59], [-0.12, 5.85, 21.41], [-2.99, 8.57, 21.68], [-0.77, 1.81, 20.6], [-1.74, 6.19, 19.83]], "largest_force_eV_per_A": 0.057}, "run_times": ["structure search with the learned potential PET-MAD and D3 (94 atoms): 147 s on 16 vCPUs (Intel Xeon).", "r²SCAN+rVV10 relaxation of a slab in our DFT code, 3 runs (40 to 94 atoms): 40 to 175 s each on 16 vCPUs (AMD EPYC, Intel Xeon).", "r²SCAN+rVV10 single point of a slab in our DFT code, 3 runs (40 to 94 atoms): 29 to 186 s each on 16 vCPUs (AMD EPYC)."]}